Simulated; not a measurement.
{"formula": "Bi3AsTe6", "space_group": "R3m", "property": "point defect", "of": {"defect": "Bi vacancy", "site": ["Bi", "3a", 0, 0, 0.506]}, "method": {"name": "HSE06 supercell at one k-point, with the atoms held where r²SCAN+rVV10 left them after a search in PBEsol, and corrected for its size", "program": "VASP 6.6.1, with our DFT code for the band gap and the permittivities, and pydefect 0.10.1 for the correction", "known_error": "This sort of defect wasn't checked systematically, but donors' levels deeper than 0.1 eV were 0.3 eV from measured ones on average, and anion vacancies' 0.5 eV."}, "notes": ["At the higher charges, the vacancy's holes can bond the anions around it in many ways. So further starting structures brought those anions together, or moved one towards the empty site. The most promising new structures, if any, were also relaxed in r²SCAN+rVV10, and count where it finds them clearly lower. A still lower one isn't ruled out.", "The remaining notes are on the crystal's structure and ground state.", "Without spin–orbit coupling, the gap in r²SCAN+rVV10 of a compound of Pb, Bi or Po can be far wider than the real one, as it is in PbTe and Bi₂Te₃.", "With spin–orbit coupling a gap in r²SCAN+rVV10 is usually too narrow, so it needn't be nearer the real one than the gap without."], "caution": "Some of these results are doubtful; see the notes after them.", "structure": {"cell": {"a": 4.304, "c": 62.139}, "sites": [["Bi", "3a", 0, 0, 0], ["Bi", "3a", 0, 0, 0.1056], ["Bi", "3a", 0, 0, 0.506], ["As", "3a", 0, 0, 0.6049], ["Te", "3a", 0, 0, 0.2009], ["Te", "3a", 0, 0, 0.2998], ["Te", "3a", 0, 0, 0.4107], ["Te", "3a", 0, 0, 0.6952], ["Te", "3a", 0, 0, 0.8058], ["Te", "3a", 0, 0, 0.9148]], "relaxed_in": "r²SCAN+rVV10", "starting_structure": "a calculated one, made by putting other elements into a structure from the Materials Project or the Crystallography Open Database and relaxing it with the learned potential PET-OMat"}, "values": {"host_band_gap_eV": 0.65, "stable_charges": [1, -3], "transition_levels": [{"charges": "+1/-3", "above_valence_band_eV": 0.2, "below_conduction_band_eV": 0.44}]}, "ground_state": {"method": "r²SCAN+rVV10", "program": "our DFT code", "energy_above_hull_meV_per_atom": 21, "magnetic_order": "none"}, "notes_on_the_results": {"notes": ["Charges from +1 to −3 were calculated, in a supercell of 70 atoms whose images lie 11.4 Å apart. There, at one mean-value k-point, away from Γ, VASP relaxed 29 defect structures with PBEsol, and then, with r²SCAN+rVV10, the best at each charge that the defect held. A relaxation stops, often at its first step in the second functional, once it is predicted to gain under 4 meV more in the first or 8 meV in the second, and that gain is counted. One that runs out of steps may have up to 50 meV left. The size correction (after Kumagai and Oba) uses a static permittivity taken as 24 to over 200 by axis. In our DFT code's perturbation theory with r²SCAN a polar vibration is too near zero in frequency to fix the permittivity, and that vibration is taken as real and very soft. That functional gives this crystal a direct gap of only 0.48 eV, so the permittivity is a rough one, from a coarse k-mesh that avoids the points of high symmetry. Of three sites it is on the one that is lowest at a charge of −3, by 0.11 and 0.14 eV in PBEsol. Its other charges were started only there, and on another site its levels may differ.", "VASP then ran HSE06 on four of the defect's structures and on the perfect cell, with the atoms held. Those are the states that were stable in r²SCAN or might become so, and the hybrid hasn't tested any other charge. The valence-band top is the perfect cell's highest level, moved by r²SCAN's step from its k-point to the true top, and the gap of 0.6 eV is HSE06's by our DFT code. Spin–orbit coupling is left out, and may narrow that gap by up to about 1 eV.", "As the Fermi level rises through the gap, the defect's charge goes from +1 to −3. (+1/−3) lies 0.20 eV above the valence-band top and 0.44 eV below the conduction-band bottom. It takes more than one electron at once (negative U), and there the charge 0 lies 0.44 eV higher by a hydrogen-like estimate, −1 lies 0.39 eV higher by a hydrogen-like estimate and −2 lies 0.19 eV higher by a hydrogen-like estimate.", "Counting from the valence-band top, the study from r²SCAN+rVV10's energies, in the same gap, has (+1/−3) at 0.12 eV.", "At a charge of −3, its 6 nearest Te (at first 3.04 to 3.24 Å away) move about 0.1 Å inwards. At a charge of +1, one Te atom nearby moves 2.7 Å, into the empty site, and then has 4 Te at 2.91 to 3.26 Å.", "At a charge of +1 it has in effect become Te on Bi's site beside a vacancy of Te. No barrier to that change was calculated, so a plain vacancy may persist, with other levels. Only the nearest neighbours are listed, so longer bonds may be left out."]}, "run_times": {"this_property": ["Our DFT code, r²SCAN single point, 2 runs (10 atoms): 11 s (49 k-points) and 21 s (169 k-points) on 4 vCPUs (AMD EPYC).", "Our DFT code, r²SCAN single point with band energies, 3 runs (10 atoms): from 10 s (64 k-points, bands at 4 k-points) to 36 s (100 k-points, bands at 48 k-points) on 4 vCPUs, summing to 61 s.", "Our DFT code, HSE06 single point with band energies (10 atoms, 49 k-points, bands at 3 k-points): 2.0 min on 16 vCPUs (AMD EPYC).", "Our DFT code, r²SCAN DFPT permittivity and Born charges with their ground state (10 atoms, 25 k-points): 97 s on 16 vCPUs (AMD EPYC).", "Our DFT code, r²SCAN DFPT Γ-point phonons with their ground state (10 atoms, 25 k-points): 98 s on one H100 GPU.", "pydefect, finite-size charge corrections, 37 runs: 2 to 4 s each on 4 vCPUs, summing to 2.1 min.", "Its runs, timed or not, include those on the perfect crystal, and the semilocal search for the defect's structures."]}}